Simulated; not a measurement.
{"formula": "Ag4TeO5", "space_group": "C2/c", "property": "Bader charges", "method": {"name": "r²SCAN, with Bader's analysis of the density", "program": "our DFT code", "known_error": "In our tests on over 100 crystals, our DFT code's and VASP's mean charges of an element differed by 0.01 e in the median, and by about 0.3 e at most, in perchlorates, where our DFT code's match a calculation with all the electrons."}, "notes": ["Sites are numbered by element in the order of the structure's list, and are given only where an element's atoms differ by 0.05 e or more.", "A Bader charge is not an oxidation state: in a salt it's usually smaller, and in an alloy it also counts how the atoms share the space.", "Our own script averages the atoms' charges, and gives any maximum of the density on a bond between two like atoms of a non-metal or metalloid to those atoms.", "The values leave out spin–orbit coupling.", "The remaining notes are on the crystal's structure and ground state.", "The ground state's band edges weren't searched for again with spin–orbit coupling, so its gap with that may be too wide. The ground state's two gaps alone don't show whether spin–orbit coupling has inverted the bands.", "r²SCAN puts Cu's and Ag's filled d levels too high, so such a compound's gap is typically 0.8 to 1.5 eV too narrow, and can close."], "values": {"mean_charges_e": {"Ag": 0.64, "Te": 3.29, "O": -1.17}, "charges_of_unlike_sites_e": {"O1": -1.17, "O2": -1.16, "O3": -1.15, "O4": -1.16, "O5": -1.2}, "mean_basin_volumes_Å3": {"Ag": 17.5, "Te": 8.9, "O": 11.6}}, "structure": {"cell": {"a": 16.045, "b": 6.242, "c": 11.338, "beta": 105.26}, "sites": [["Ag", "4c", 0.25, 0.25, 0], ["Ag", "4e", 0, 0.0795, 0.25], ["Ag", "8f", 0.0625, 0.2319, 0.0284], ["Ag", "8f", 0.0914, 0.3669, 0.754], ["Ag", "8f", 0.2017, 0.1, 0.2306], ["Te", "8f", 0.1499, 0.2761, 0.4947], ["O", "8f", 0.0581, 0.4355, 0.3926], ["O", "8f", 0.0884, 0.1491, 0.6004], ["O", "8f", 0.124, 0.0316, 0.3888], ["O", "8f", 0.1813, 0.4819, 0.1028], ["O", "8f", 0.2392, 0.37, 0.4065]], "relaxed_in": "r²SCAN", "starting_structure": "a calculated one from the Materials Project"}, "ground_state": {"method": "r²SCAN", "program": "our DFT code", "energy_above_hull_meV_per_atom": 10, "magnetic_order": "none"}, "run_times": {"this_property": ["Our DFT code, r²SCAN single point with Bader charges (40 atoms, 72 k-points): 23 s on 16 vCPUs (AMD EPYC)."]}}